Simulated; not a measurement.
{"material": "amorphous SiO₂/largely crystalline HfO₂ with an oxide layer of 75% Pb and 25% Sr", "family": "dipole layers between amorphous silica and largely crystalline hafnia", "design": {"dopant": "Pb", "codopant": "Sr", "share": 25}, "added_cations_1e14_per_cm2": {"Pb": 5.44, "Sr": 1.81}, "method": "Learned potentials made this structure. NEP89 quenched the two films, and PET-MAD relaxed them, and then, with every mass set to 25 u, melted the middle of the stack at 5000 K, held it at 3200 K for 4.5 ps, cooled it to 1400 K in 9 ps and then to 100 K, and relaxed it. r²SCAN at 500 eV (PAW, Γ point, dipole correction) then relaxed it for up to 12 steps, towards 0.12 eV/Å. Atoms tagged 0 stayed where the potentials put them, and those tagged 2 moved as one body. The undoped stacks' and crystalline oxides' values were calculated beforehand in the DFT code, with the same PAW files. A threshold shift is the vacuum step of a blank, which is the same stack with a layer of HfO₂, less this stack's.", "check_against_measurements": "This method missed its check: for six elements, differences between mean shifts were 0.32 V off, where 0.25 was allowed and predicting no change gives 0.44. That supports a large change's direction, and not its size. The other quantities are unchecked. No measured shift was compared for Pb. Measured with Sr alone, in other stacks: the most negative of five caps of unknown dose (Kirsch et al., Applied Physics Letters, 2008), whose shifts were 0.25 to 0.6 V in size (Sivasubramani et al., VLSI Symposium 2007).", "limits": "There is no silicon channel, gate metal or fixed charge, and the layer was put at the interface by hand. The potentials have no explicit long-range electrostatics. PET-MAD's energies favour large dipoles more than r²SCAN's do, so it probably exaggerates differences between layers. The slab's free faces can set its gap. The melt's height is fixed by an assumed volume for each oxide, which the added thickness mostly repeats.", "note": "This is one small glass. Its step scatters from glass to glass by 0.6 to 1.2 V, depending on the layer, so only the mean of many is a prediction. A state's shares are as the DFT code divides it among the atoms, and another division would give other shares.", "zero_of_the_shifts": "The blank only adds HfO₂ to HfO₂, which should shift nothing, yet its vacuum step lies 0.26 ± 0.05 V from that of the stack with no layer, for an unknown cause. So the zero of these shifts is unsure by about that much, and those from the blank were mostly more negative than the measured ones.", "threshold_shift_of_all_cells_V": {"mean": -1.01, "standard_error": 0.082, "cells": 128, "mean_from_the_stack_with_no_layer": -0.745}, "r2SCAN": {"vacuum_step_hafnia_less_silica_eV": -0.771, "slab_gap_eV": 3.365, "highest_filled_state_shares": {"O": 0.76, "Si": 0.02, "Hf": 0.03, "Pb": 0.19, "Sr": 0.01}, "lowest_empty_state_shares": {"O": 0.46, "Si": 0.02, "Hf": 0.06, "Pb": 0.46, "Sr": 0.0}, "threshold_shift_V": -0.855, "largest_force_left_eV_per_angstrom": 0.089, "dopants": {"Pb": {"effective_coordination_number": 3.79, "oxygen_bond_angstrom": 2.381, "share_of_its_oxygens_on_Si": 0.41, "share_of_its_oxygens_on_Hf": 0.64}, "Sr": {"effective_coordination_number": 5.03, "oxygen_bond_angstrom": 2.507, "share_of_its_oxygens_on_Si": 0.2, "share_of_its_oxygens_on_Hf": 0.8}}, "Si_O_Si_bridges": 44, "oxygens_on_one_Si": 8, "O_O_bonds": 0}, "structure_from_the_learned_potentials": {"cell_angstrom": [10.5, 10.5, 30.0], "elements": "O Si O O O O O O O O O O O Si Si Si O O Si Si O O O O Si Si O Si Si O Si O Si O O O O Si O Si Si O O O Si O O O O O Si O O O O O O O Si O Si O Si O O Si Si Si Si O O O O Hf O O O Hf O O O Hf O O Hf O O Hf Hf O O Hf O O O O Hf O O O O Hf Hf O Hf O Hf Hf O Hf O O O Hf O O Hf O O Hf O O O Hf Hf O Hf O O O O Hf Hf O O Hf O O O O O Hf O O Pb O O Pb Pb O Sr O O O Pb O O Pb Pb Sr", "tags": "1001100011101111001100100000111001101100011111010110100111100001110011001211212221112211222111111221212222212112122211212211211122122112211122211111111111111111", "positions_angstrom": [[8.334, 8.996, 12.261], [8.002, 7.991, 6.287], [7.133, 3.147, 7.658], [7.74, 6.678, 9.828], [2.291, 6.202, 11.245], [8.863, 3.274, 5.75], [6.727, 7.056, 5.9], [1.797, 2.548, 8.737], [0.005, 7.312, 12.201], [4.341, 4.705, 13.665], [1.856, 6.511, 13.917], [3.029, 1.208, 6.823], [0.356, 9.887, 12.228], [7.055, 9.931, 11.872], [10.321, 3.46, 11.912], [3.192, 7.125, 14.631], [7.755, 9.486, 5.625], [6.931, 1.698, 5.401], [4.732, 4.648, 15.245], [4.31, 9.129, 12.705], [6.109, 5.636, 8.033], [7.339, 0.576, 7.761], [0.103, 3.619, 10.348], [2.779, 5.827, 8.638], [5.842, 5.8, 6.446], [6.678, 1.872, 8.528], [9.803, 2.257, 8.206], [6.895, 0.259, 6.202], [4.963, 9.245, 9.747], [2.845, 8.18, 15.817], [1.192, 6.209, 12.447], [10.271, 7.116, 8.418], [10.006, 3.238, 6.887], [0.476, 2.113, 12.583], [6.142, 3.259, 12.133], [5.298, 10.439, 6.205], [4.997, 5.848, 10.418], [7.379, 2.424, 11.59], [10.113, 4.796, 7.333], [2.876, 5.554, 7.039], [8.895, 7.682, 9.076], [7.257, 2.164, 10.003], [8.701, 3.282, 12.151], [6.332, 9.98, 10.385], [9.846, 8.722, 11.717], [0.06, 1.004, 10.26], [8.03, 8.326, 7.871], [3.306, 3.879, 10.584], [1.516, 6.285, 6.454], [5.937, 9.341, 12.868], [0.949, 0.783, 11.617], [4.183, 9.732, 8.37], [7.484, 0.949, 12.287], [0.881, 2.665, 6.238], [4.234, 6.1, 6.315], [9.54, 8.708, 10.132], [4.111, 7.642, 13.395], [4.048, 9.001, 11.076], [3.308, 5.401, 10.18], [3.01, 3.944, 6.845], [10.464, 6.344, 6.994], [6.355, 4.455, 5.63], [4.367, 0.51, 7.408], [0.388, 4.775, 12.672], [2.468, 0.91, 11.296], [6.143, 6.482, 9.382], [2.219, 2.569, 7.157], [7.271, 3.165, 6.045], [0.358, 2.322, 9.392], [5.541, 7.915, 9.094], [9.401, 7.14, 5.988], [5.075, 1.674, 8.311], [7.613, 6.565, 18.604], [9.135, 10.096, 24.171], [3.968, 7.418, 21.002], [6.785, 4.702, 20.251], [5.635, 8.632, 22.778], [7.377, 8.461, 18.147], [2.135, 0.855, 22.591], [2.136, 3.38, 22.779], [7.386, 0.889, 24.547], [3.74, 2.39, 17.615], [1.987, 2.145, 18.592], [10.45, 1.14, 15.754], [7.384, 7.513, 23.068], [3.884, 6.14, 24.539], [5.493, 8.246, 19.089], [4.251, 7.493, 17.507], [2.136, 10.097, 24.172], [3.886, 8.948, 24.599], [9.133, 0.849, 22.588], [5.684, 6.377, 20.2], [7.323, 2.055, 20.924], [7.387, 7.393, 20.983], [3.595, 10.229, 13.577], [4.046, 0.692, 16.764], [9.075, 6.442, 20.243], [3.886, 0.89, 24.542], [2.136, 8.63, 22.78], [8.076, 10.09, 19.175], [5.636, 6.106, 22.586], [1.965, 1.201, 20.44], [3.885, 2.265, 23.072], [9.135, 3.375, 22.783], [5.635, 4.849, 24.168], [7.382, 3.699, 24.598], [3.884, 7.516, 23.069], [9.332, 0.385, 17.112], [7.384, 8.947, 24.594], [2.494, 5.996, 20.404], [2.545, 7.404, 18.748], [0.386, 3.696, 24.598], [9.829, 4.059, 16.958], [5.636, 10.098, 24.171], [9.137, 8.626, 22.78], [0.382, 6.138, 24.548], [9.028, 0.945, 20.401], [2.738, 9.991, 19.772], [9.139, 6.099, 22.587], [1.068, 8.767, 19.367], [2.13, 6.104, 22.589], [3.886, 3.699, 24.597], [0.278, 2.267, 20.914], [0.176, 3.559, 18.631], [0.385, 7.51, 23.073], [3.812, 2.04, 20.933], [5.556, 3.214, 20.508], [7.744, 1.342, 16.37], [0.386, 8.946, 24.599], [7.385, 6.14, 24.539], [4.968, 5.881, 18.265], [2.135, 4.848, 24.171], [7.384, 2.262, 23.073], [0.588, 7.188, 20.853], [0.255, 10.266, 20.429], [0.386, 2.261, 23.072], [5.635, 3.382, 22.777], [5.852, 8.556, 16.699], [4.177, 4.82, 20.604], [9.553, 1.764, 18.644], [5.638, 0.856, 22.59], [9.135, 4.847, 24.171], [0.383, 0.887, 24.543], [4.083, 6.163, 15.672], [4.926, 9.867, 20.545], [8.566, 9.011, 16.569], [1.661, 4.789, 19.144], [6.21, 5.409, 12.767], [3.689, 2.557, 12.31], [0.658, 9.529, 17.525], [9.114, 2.867, 14.996], [9.402, 4.625, 19.686], [9.794, 7.724, 18.798], [6.325, 4.562, 15.436], [2.143, 10.467, 15.465], [3.838, 3.574, 16.063], [5.406, 2.719, 18.591], [5.986, 0.048, 15.51], [10.334, 7.574, 16.612], [7.336, 4.3, 17.766]]}, "structure_after_r2SCAN": {"cell_angstrom": [10.5, 10.5, 30.0], "elements": "O Si O O O O O O O O O O O Si Si Si O O Si Si O O O O Si Si O Si Si O Si O Si O O O O Si O Si Si O O O Si O O O O O Si O O O O O O O Si O Si O Si O O Si Si Si Si O O O O Hf O O O Hf O O O Hf O O Hf O O Hf Hf O O Hf O O O O Hf O O O O Hf Hf O Hf O Hf Hf O Hf O O O Hf O O Hf O O Hf O O O Hf Hf O Hf O O O O Hf Hf O O Hf O O O O O Hf O O Pb O O Pb Pb O Sr O O O Pb O O Pb Pb Sr", "tags": "1001100011101111001100100000111001101100011111010110100111100001110011001211212221112211222111111221212222212112122211212211211122122112211122211111111111111111", "positions_angstrom": [[8.216, 8.977, 12.231], [8.002, 7.991, 6.287], [7.133, 3.147, 7.658], [7.748, 6.668, 9.819], [2.225, 6.218, 11.185], [8.863, 3.274, 5.75], [6.727, 7.056, 5.9], [1.797, 2.548, 8.737], [-0.131, 7.314, 12.014], [3.995, 4.763, 13.506], [1.624, 6.658, 13.79], [3.029, 1.208, 6.823], [0.221, 9.915, 12.238], [6.964, 9.965, 11.888], [10.27, 3.474, 11.886], [2.928, 7.25, 14.534], [7.755, 9.486, 5.625], [6.931, 1.698, 5.401], [4.273, 4.688, 15.111], [4.18, 9.188, 12.679], [6.109, 5.636, 8.033], [7.339, 0.576, 7.761], [0.081, 3.621, 10.327], [2.779, 5.827, 8.638], [5.842, 5.8, 6.446], [6.678, 1.872, 8.528], [9.803, 2.257, 8.206], [6.895, 0.259, 6.202], [4.932, 9.245, 9.751], [2.512, 8.281, 15.705], [1.069, 6.245, 12.324], [10.271, 7.116, 8.418], [10.006, 3.238, 6.887], [0.43, 2.135, 12.562], [6.096, 3.259, 12.209], [5.298, 10.439, 6.205], [4.966, 5.845, 10.405], [7.316, 2.448, 11.598], [10.113, 4.796, 7.333], [2.876, 5.554, 7.039], [8.895, 7.682, 9.076], [7.202, 2.207, 10.01], [8.649, 3.3, 12.11], [6.262, 10.029, 10.395], [9.732, 8.761, 11.66], [0.004, 1.013, 10.251], [8.03, 8.326, 7.871], [3.266, 3.881, 10.584], [1.516, 6.285, 6.454], [5.807, 9.44, 12.878], [0.871, 0.79, 11.617], [4.183, 9.732, 8.37], [7.455, 0.969, 12.279], [0.881, 2.665, 6.238], [4.234, 6.1, 6.315], [9.459, 8.806, 10.073], [3.964, 7.708, 13.371], [3.981, 9.012, 11.05], [3.284, 5.402, 10.178], [3.01, 3.944, 6.845], [10.464, 6.344, 6.994], [6.355, 4.455, 5.63], [4.367, 0.51, 7.408], [0.303, 4.814, 12.605], [2.388, 0.886, 11.276], [6.139, 6.475, 9.393], [2.219, 2.569, 7.157], [7.271, 3.165, 6.045], [0.355, 2.322, 9.391], [5.556, 7.921, 9.129], [9.401, 7.14, 5.988], [5.075, 1.674, 8.311], [7.026, 6.55, 18.432], [8.526, 10.113, 23.985], [3.37, 7.446, 20.812], [6.201, 4.705, 20.103], [5.026, 8.65, 22.592], [6.85, 8.476, 18.011], [1.526, 0.873, 22.405], [1.527, 3.398, 22.594], [6.776, 0.907, 24.361], [3.112, 2.484, 17.452], [1.363, 2.185, 18.425], [9.936, 1.2, 15.658], [6.775, 7.531, 22.882], [3.274, 6.158, 24.353], [4.953, 8.264, 18.95], [3.708, 7.537, 17.405], [1.526, 10.115, 23.986], [3.277, 8.966, 24.413], [8.524, 0.867, 22.402], [5.101, 6.38, 20.054], [6.71, 2.075, 20.74], [6.803, 7.426, 20.797], [3.44, 10.268, 13.555], [3.327, 0.775, 16.629], [8.48, 6.458, 20.066], [3.276, 0.907, 24.357], [1.526, 8.648, 22.594], [7.492, 10.16, 18.977], [5.027, 6.124, 22.4], [1.355, 1.215, 20.258], [3.276, 2.282, 22.886], [8.526, 3.393, 22.597], [5.026, 4.867, 23.982], [6.773, 3.717, 24.412], [3.274, 7.534, 22.883], [8.734, 0.454, 16.962], [6.775, 8.965, 24.408], [1.909, 6.029, 20.218], [1.953, 7.438, 18.572], [-0.223, 3.714, 24.412], [9.293, 4.14, 16.78], [5.027, 10.116, 23.985], [8.528, 8.644, 22.594], [-0.227, 6.155, 24.362], [8.425, 1.003, 20.223], [2.133, 10.012, 19.576], [8.529, 6.117, 22.401], [0.469, 8.787, 19.16], [1.52, 6.122, 22.403], [3.277, 3.717, 24.411], [-0.321, 2.292, 20.737], [-0.378, 3.606, 18.447], [-0.224, 7.528, 22.887], [3.201, 2.06, 20.744], [4.943, 3.231, 20.334], [7.236, 1.457, 16.192], [-0.223, 8.964, 24.413], [6.775, 6.158, 24.353], [4.348, 5.89, 18.156], [1.526, 4.866, 23.985], [6.775, 2.28, 22.887], [-0.016, 7.212, 20.645], [-0.351, 10.303, 20.194], [-0.224, 2.279, 22.886], [5.026, 3.4, 22.591], [5.318, 8.612, 16.576], [3.576, 4.833, 20.464], [8.934, 1.85, 18.476], [5.029, 0.874, 22.404], [8.526, 4.865, 23.985], [-0.226, 0.905, 24.357], [3.698, 6.205, 15.563], [4.31, 9.9, 20.369], [7.988, 9.076, 16.401], [1.118, 4.823, 18.931], [6.0, 5.426, 12.869], [3.614, 2.539, 12.292], [0.12, 9.518, 17.29], [8.615, 2.918, 14.841], [8.84, 4.653, 19.51], [9.143, 7.8, 18.604], [5.869, 4.573, 15.31], [1.525, 10.473, 15.336], [3.32, 3.627, 15.865], [4.791, 2.73, 18.412], [5.349, 0.109, 15.429], [9.704, 7.605, 16.398], [6.824, 4.248, 17.654]]}, "run_times": ["melt and quench of 2 cells with the learned potential PET-MAD, 64 runs (160 atoms): 2,044 to 4,398 s each on 4 vCPUs (AMD EPYC, Intel Xeon).", "r²SCAN relaxation, 128 runs (160 atoms): 132 to 1,260 s each on 16 vCPUs (AMD EPYC, Intel Xeon).", "HSE06 single point, 4 runs (160 atoms): 402 to 963 s each on 16 vCPUs (AMD EPYC, Intel Xeon)."]}